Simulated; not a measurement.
{"formula": "Hf2Fe", "space_group": "I4/mcm", "property": "magnetic ordering temperature, exchange couplings and magnons", "method": {"name": "r²SCAN linear response, with a classical Monte Carlo", "program": "The DFT code and UppASD 6.0.2"}, "notes": ["The spins are turned slightly, with all the electrons free to relax, and the energy is mapped on E = −Σ J e·e over pairs of unit vectors, so a positive J favours parallel spins.", "The Curie–Weiss temperature is much rougher than an ordering temperature, and can have the wrong sign where couplings compete.", "A coupling's neighbours are the number of such pairs that an atom of its first site has, on average.", "The values leave out spin–orbit coupling.", "The remaining notes are on the crystal's structure and ground state.", "r²SCAN puts the magnetic metals Cr, Fe and Co too low in energy beside many of their compounds, so one that has been made can seem unstable, most of all where that element is among its competing phases.", "r²SCAN can give a metal moments that are too large, or that the real one lacks, and can choose the wrong order."], "caution": "Some of these results are doubtful; see the notes after them.", "values": {"neel_temperature_K": 99, "mean_field_temperature_K": 125, "curie_weiss_temperature_K": -119, "model_keeps_the_order": true, "magnon_bandwidth_meV": 84, "fastest_magnon_speed_km_per_s": 33, "slowest_magnon_speed_km_per_s": 25, "mean_spins_by_hirshfeld_partitioning_μB": {"Fe": 1.06}, "chief_couplings": [{"pair": "Fe–Fe", "distance_Å": 2.84, "neighbours": 2, "spins": "opposed", "J_meV": -2.78}, {"pair": "Fe–Fe", "distance_Å": 4.37, "neighbours": 4, "spins": "opposed", "J_meV": -4.55}, {"pair": "Fe–Fe", "distance_Å": 5.21, "neighbours": 8, "spins": "parallel", "J_meV": -1.91}, {"pair": "Fe–Fe", "distance_Å": 5.68, "neighbours": 2, "spins": "parallel", "J_meV": 3.93}, {"pair": "Fe–Fe", "distance_Å": 6.19, "neighbours": 4, "spins": "parallel", "J_meV": 0.72}, {"pair": "Fe–Fe", "distance_Å": 6.81, "neighbours": 8, "spins": "opposed", "J_meV": -1.19}, {"pair": "Fe–Fe", "distance_Å": 8.51, "neighbours": 2, "spins": "opposed", "J_meV": 0.83}]}, "structure": {"cell": {"a": 6.187, "c": 5.675}, "sites": [["Hf", "8h", 0.1783, 0.6783, 0], ["Fe", "4a", 0, 0, 0.25]], "relaxed_in": "r²SCAN", "starting_structure": "a calculated one from the Alexandria database"}, "ground_state": {"method": "r²SCAN", "program": "dft", "energy_above_hull_meV_per_atom": 125, "magnetic_order": "antiferromagnetic", "kind_of_order_is_decided_in_this_method": false}, "notes_on_the_results": {"notes": ["In this calculation it is a metal. The spins of Fe are given the atoms' own moments, by Hirshfeld's partitioning, since the DFT code's figure for the moment that turns with each is much smaller, or of the other sign. The magnons depend on that choice, and are rough.", "All of one atom's couplings add up to: Fe +32.3 meV. In such a sum each counts as positive where it favours this order. The model fades them out between 12 and 24 Å, and each sum is of the faded ones, though the chief couplings are given whole. In the model, parallel spins lie 32 meV per spin above this order, with the structure held.", "In the model this order is stable against every small turn, so no spiral, canting or other order lies lower.", "Moments this small change their size as they turn, which the model leaves out, so the temperatures may be wrong by a factor of two or more. Couplings that oppose this order cancel 44% of those that favour it. The Monte Carlo's figure is sensitive to errors in that share.", "The magnons are from linear spin-wave theory without anisotropy. The higher magnons would be broadened by the electrons' spin flips. The model holds these small moments at a fixed size, so its magnons may be far off.", "The response is on a k-mesh of 864 points, with a smearing of 0.1 eV.", "A metal's distant couplings converge slowly. In our test on 142 metals of up to 16 atoms, by the force theorem, a k-mesh 1.5 times as fine, with the couplings faded out by 36 Å, changed the mean-field temperature by a median 1%. It changed those stiffnesses and magnon speeds that we would give as values by a median 3%, and one in ten by over 14%, and it reversed the order's stability against small turns in 9 of the metals.", "The remaining notes are on the crystal's structure and ground state.", "Another structure of this formula, a measured one (COD 1525330) in space group Fd-3m, lies 44 meV per atom below the crystal.", "The magnetic order is undecided, since the lowest states are too close to rank with confidence."]}, "run_times": {"this_property": ["r²SCAN single point (6 atoms, 5×5×5 k-mesh, spin-polarised, light settings): 11 s on 4 vCPUs (Intel Xeon).", "r²SCAN single point with exchange couplings (6 atoms, 864 k-points, spin-polarised): 15 min on 16 vCPUs (Intel Xeon).", "UppASD, classical Heisenberg Monte Carlo temperature scan with the model's ground state and spin waves (2 spins and 1,072 couplings per cell, supercells of some thousands of spins): 8.4 min on 2 vCPUs (AMD EPYC).", "Together these used 4.2 vCPU-hours."]}}